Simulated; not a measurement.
{"formula": "FeRh5Zn2B2", "space_group": "P4/mbm", "property": "altermagnetism and spin splitting", "method": {"name": "r²SCAN", "program": "dft", "known_error": "Its classing of a given order agreed with a second analysis for all 137 antiferromagnets in our tests, so it is as sure as the calculated order and structure."}, "notes": ["The remaining notes are on the crystal's structure and ground state.", "r²SCAN puts the magnetic metals Cr, Fe and Co too low in energy beside many of their compounds, so one that has been made can seem unstable, most of all where that element is among its competing phases.", "r²SCAN can give a metal moments that are too large, or that the real one lacks, and can choose the wrong order."], "structure": {"cell": {"a": 9.264, "c": 2.864}, "sites": [["Fe", "2a", 0, 0, 0], ["Rh", "2c", 0, 0.5, 0.5], ["Rh", "8j", 0.0728, 0.2136, 0.5], ["Zn", "4g", 0.177, 0.677, 0], ["B", "4g", 0.3732, 0.8732, 0]], "relaxed_in": "r²SCAN", "starting_structure": "a calculated one from the Alexandria database"}, "values": {"is_altermagnet": false, "largest_spin_moment_within_a_sphere_μB": 3.37, "best_other_order_less_best_altermagnet_meV_per_magnetic_atom": -28}, "ground_state": {"method": "r²SCAN", "program": "dft", "energy_above_hull_meV_per_atom": 66, "magnetic_order": "antiferromagnetic"}, "notes_on_the_results": {"notes": ["In the calculated order, spins are parallel out to 5.73 Å, and opposed in half of the Fe–Fe pairs at 6.55 Å and in half at 7.15 Å. The real crystal's pattern can be another.", "It isn't an altermagnet, since a translation takes one spin's atoms to the other's, which makes the two spins' bands the same at every k-point. Of the orders that were searched, the best altermagnet lies 28 meV per Fe higher. That compares the best order of each sort on the structure and k-points of the search's rougher runs, and so leaves out what each gains by relaxing. The two oppose about the same shares of the near pairs of spins, so a list of orders by those shares may show them as one."]}}